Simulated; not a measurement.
{"formula": "KSr2NpCl8", "space_group": "Pmmm", "property": "refractive index and optical absorption", "method": {"name": "r²SCAN+rVV10 by independent particles, moved to HSE06's gap, without excitons, local fields, phonons or spin–orbit coupling", "program": "dft", "known_error": "We have no test on magnets, and in our tests on 54 other crystals with direct gaps over 1.2 eV, it missed the refractive index measured below the gap by 3% on average."}, "notes": ["Spin–orbit coupling, which is left out, splits a partly filled f shell, and may change the gap and this spectrum markedly.", "The onsets share the error of HSE06's gap. We have no test on such magnets, and in our tests on four magnetic dioxides of actinides HSE06 missed the measured gap by 0.3 eV on average.", "Coordinates of k are in the reciprocal axes of the conventional cell.", "The remaining notes are on the crystal's structure and ground state.", "A partly filled 5f shell has several states in r²SCAN, and a calculation can end in one that is up to 0.1 eV per atom above the lowest, with another gap and another ranking of the magnetic orders.", "The ground state's moments on neptunium are the spins alone, without the orbital moments that spin–orbit coupling brings. The real moments on neptunium, and their order, may be quite different, or they may vanish.", "r²SCAN puts the filled 5f levels of neptunium too high and the empty ones too low, so the real gap may be much wider than r²SCAN's, as it was by 1.5 to 2 eV in our tests of three dioxides.", "With spin–orbit coupling a gap in r²SCAN+rVV10 is usually too narrow, so it needn't be nearer the real one than the gap without.", "r²SCAN+rVV10 can choose the wrong magnetic order, or give one to a crystal that really has none."], "caution": "Some of these results are doubtful; see the notes after them.", "values": {"refractive_index_at_long_wavelengths": 1.7, "electronic_permittivity": 2.87, "refractive_index_at_589_nm": 1.72, "refractive_index_at_589_nm_by_polarisation": {"along a": 1.71, "along b": 1.72, "along c": 1.71}, "birefringence_at_long_wavelengths": 0.014, "birefringence_at_589_nm": 0.016, "abbe_number": 49, "onset_of_direct_absorption_at_1_per_μm_eV": 4.99, "onset_above_band_gap_eV": 1.19, "onset_of_direct_absorption_at_10_per_μm_eV": 5.36, "direct_absorption_at_589_nm_per_μm": 0, "efficiency_of_an_ideal_solar_cell_0.5_μm_thick_by_direct_absorption_percent": 0.0}, "structure": {"cell": {"a": 4.969, "b": 6.981, "c": 9.704}, "sites": [["K", "1a", 0, 0, 0], ["Sr", "2t", 0.5, 0.5, 0.2399], ["Np", "1c", 0, 0, 0.5], ["Cl", "2o", 0.5, 0.2576, 0], ["Cl", "2p", 0.5, 0.2313, 0.5], ["Cl", "4u", 0, 0.254, 0.2737]], "relaxed_in": "r²SCAN+rVV10", "starting_structure": "a calculated one from the Alexandria database"}, "ground_state": {"method": "r²SCAN+rVV10", "program": "dft", "energy_above_hull_meV_per_atom": 45, "magnetic_order": "ferromagnetic", "kind_of_order_is_decided_in_this_method": false}, "notes_on_the_results": {"notes": ["Every transition is moved up by 1.96 eV, which makes the least direct gap 3.86 eV, as in HSE06. The band gap in HSE06 is 3.81 eV, and without phonons nothing is absorbed between the two.", "The transition across r²SCAN+rVV10's least direct gap, at the zone-boundary point k = (0.5, 0, 0), is forbidden or nearly so: its Kane energy 2|p|²/m is under 0.01 eV. No transition at that point up to 3.0 eV higher has a mean Kane energy of 1 eV.", "Direct absorption that is under 1 per μm, but can still matter in a thick piece, begins at the least direct gap of 3.86 eV.", "Some polarisation reaches 1 per μm at 4.07 eV, but from 4.28 to 4.96 eV none does, and only at 5.27 eV do they all. By axis, it is first reached at 4.07 eV along a, 4.97 eV along b and 5.27 eV along c. In between, the strongest absorption falls back to 0.00 per μm, at 4.68 eV.", "Up to 11 eV, the mean ε₂, smoothed by 0.1 eV, has peaks of 0.79 at 5.4 eV and 4.8 at 10.0 eV.", "The shift exceeds the gap that it corrects, so the strength of the absorption near the edge is uncertain. Where that absorption is strong, the index is uncertain too, even at long wavelengths. In a magnet one shift for all transitions is crude, and those within an ion's own shell, which colour many such crystals, are missing. With Np, spin–orbit coupling could lower the edge by anything from almost nothing to about 1.2 eV, and no value from this spectrum is corrected for that. If p, d or f levels of Np form a band edge, spin–orbit coupling mixes them, which can brighten a weak or forbidden transition, though not one that parity forbids, and can shrink the spread between polarisations. r²SCAN+rVV10 misplaces the f levels of Np, so the transitions from or to them are unreliable.", "A weaker band lies below the main absorption, and the onset at 1 per μm may be either's.", "The remaining notes are on the crystal's structure and ground state.", "The crystal's relaxation began in space group P2/m with 12 atoms in the primitive cell, and ended within 0.03 Å of the higher symmetry of space group Pmmm.", "The magnetic order is undecided, since the lowest states are too close to rank with confidence.", "The gap depends on the order: in r²SCAN+rVV10 and on the same k-points, another state, with opposed spins and no net moment, has a gap that is 0.07 eV wider."]}, "run_times": {"this_property": ["HSE06 single point with band energies, 2 runs (12 atoms, 24 k-points, bands at 4 k-points, spin-polarised): 3.9 to 8.3 min each on 16 vCPUs (Intel Xeon).", "PBEsol+U single point, 3 runs (12 atoms, 12 k-points, spin-polarised): 13 to 63 s each on 4 vCPUs (Intel Xeon), summing to 1.8 min.", "PBEsol+U search for the lowest filling of the orbitals (12 atoms, 12 k-points, spin-polarised, light settings): 88 s on 4 vCPUs (Intel Xeon).", "r²SCAN+rVV10 single point with independent-particle optics, 2 runs (12 atoms, 120 k-points, spin-polarised): 59 s (1 k-point for the optics, 45 empty bands) and 7.2 min (83 empty bands, k·p interpolation between the k-points) on 16 vCPUs (Intel Xeon).", "Together these used 5.7 vCPU-hours."]}}